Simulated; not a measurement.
{"formula": "BaAuGe3", "space_group": "I4mm", "property": "phonon-limited electrical resistivity", "method": {"name": "Harmonic phonons and their coupling to the electrons by linear response in PBEsol, with spin–orbit coupling, and then the Boltzmann equation, whose result our own script scales to the converged plasma energy", "program": "dft", "known_error": "In our tests on 16 heavy metals it gave 0.6 to 1.3 times the measured resistivities, and typically 0.85 times."}, "notes": ["The mesh of phonons stands for a supercell 13 Å wide. The electrons' smearing of 0.4 eV, with which the phonons were calculated, can hide a weak charge-density wave. For the sums over the Fermi surface, the phonons and their coupling were interpolated onto a much denser mesh.", "The resistivity that is given without an axis is the inverse of the conductivity's mean over directions, the mean free path is a mean too, and the plasma energy a root mean square.", "In our tests on 19 superconductors, which were without spin–orbit coupling, λ in PBEsol missed the value inferred from experiment by a factor of 1.4 on average.", "It's in PBEsol since we don't run r²SCAN's linear response with spin–orbit coupling."], "caution": "Some of these results are doubtful; see the notes after them.", "structure": {"cell": {"a": 4.694, "c": 10.323}, "sites": [["Ba", "2a", 0, 0, 0], ["Au", "2a", 0, 0, 0.3597], ["Ge", "2a", 0, 0, 0.6153], ["Ge", "4b", 0, 0.5, 0.2454]], "relaxed_in": "r²SCAN", "starting_structure": "a calculated one from the Open Quantum Materials Database"}, "values": {"resistivity_300K_microohm_cm": 19, "resistivity_by_axis_300K_microohm_cm": {"a": 14, "c": 64}, "resistivity_rise_300K_percent_per_K": 0.35, "resistivity_77K_microohm_cm": 3.3, "resistivity_of_8nm_wire_along_best_of_three_axes_300K_microohm_cm": 28, "current_weighted_mean_free_path_300K_nm": 11, "drude_lifetime_300K_fs": 11, "electronic_thermal_conductivity_by_wiedemann_franz_300K_W_per_m_K": 39, "plasma_energy_eV": 4.8, "plasma_energy_by_axis_eV": {"a": 5.6, "c": 2.5}, "root_mean_square_fermi_speed_1e6_m_per_s": 0.88, "states_of_both_spins_at_fermi_level_per_eV_per_atom": 0.25, "electron_phonon_coupling_lambda": 0.36, "transport_electron_phonon_coupling": 0.37, "phonon_energy_below_which_half_of_the_transport_coupling_lies_meV": 13, "phonon_energy_below_which_half_of_the_resistivity_at_77K_lies_meV": 11}, "ground_state": {"method": "r²SCAN", "program": "dft", "energy_above_hull_meV_per_atom": 11, "magnetic_order": "none"}, "notes_on_the_results": {"notes": ["The values aren't for the structure given, but for the one to which it relaxes again in PBEsol without spin–orbit coupling, where its volume is 3.0% smaller.", "In μΩ cm, the resistivity is 1207 times the transport coupling, λ_tr, over the square of the plasma energy in eV, times 0.97 for how fully 300 K excites the phonons, and times 0.99 for the rest: the current favours the states that scatter least, and the bands change within kT of the Fermi level. The rise with temperature and the value at 77 K are by Ziman's formula, which at 77 K lay 10 to 80% above the full Boltzmann equation in our tests.", "The wire is a square one along a, the best of three directions at right angles, whose walls scatter every electron diffusely. Wires in other directions may differ: in our two tests on cubic metals, they gave up to 7% more in NiAl, and about twice as much in ReO₃.", "The mean free path isn't scaled to the converged plasma energy, and its convergence with the mesh for the Fermi surface wasn't checked. With an eighth of the points on the mesh for the Fermi surface, the resistivity comes out 1% lower, and the wire's differs by 1%. The full mesh's density of states is within 3% of the converged one. The phonons' own mesh wasn't refined. At q = (0.5, 0, 0.5) in the reciprocal axes of the cell that is given, where a distortion would double the primitive cell, the phonons are merely interpolated, so an instability there could be missed."]}, "run_times": {"this_property": ["PBEsol single point, 2 runs (5 atoms): 6 s (75 k-points) and 18 s (864 k-points) on 4 vCPUs (Intel Xeon).", "PBEsol relaxation (5 atoms, 400 k-points, 5 steps): 18 s on 4 vCPUs (Intel Xeon).", "PBEsol+SOC DFPT electron–phonon coupling with its ground state, Boltzmann resistivity and Eliashberg equations (5 atoms, 432 k-points, 16-point q-mesh, 8,192-point fine k- and q-mesh): 2.2 h on 60 vCPUs (Intel Xeon).", "Together these used 134 vCPU-hours."]}}